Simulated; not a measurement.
{"formula": "SrIrO3", "space_group": "Cmcm", "property": "orbital make-up of the electronic states", "method": {"name": "r²SCAN, with Löwdin's projections of the states", "program": "our DFT code", "known_error": "In our tests on 61 crystals, our DFT code and VASP agreed within 0.05 eV on a centre and 1 point on a share nine times in ten, but another choice of orbitals often changes a share by 10 to 60% of itself, and typically moves a centre by 0.1 eV, or by 0.3 for an early metal's d and 0.7 for a metal's p."}, "notes": ["Our DFT code projects the states on free atoms' orbitals, made orthogonal by Löwdin's method, and our own script averages over energy, so counts and shares are approximate.", "A shell's centre is the mean energy of the middle 80% of its filled states, over all its element's atoms, and its marks are the means around their 10% and 90% points. Its count includes its share of the bonds, so a formally empty shell has one too.", "What a shell has below the lowest energy that is counted, as in the 2s bands of N, O and F, is left out, so its count can be short.", "Energies are from the Fermi level, and states are counted down to −12 eV. A shell may have gaps between its marks, so its centre is a mean and needn't be a level. Weight in a distant band can pull a mark far out, and the centre too.", "Densities of states are of both spins, and are converged to about 5%, except beside narrow peaks and in dips. Those at the Fermi level are averaged over about 0.1 eV, so beside a steep edge they take in its tail.", "The rest of the states lies in shells that aren't named, such as most elements' outer s, or in no orbital, as between the atoms. Most metals' empty p shells aren't projected on, so their neighbours' counts and shares take in part of that weight.", "The empty d shell of Sr is projected on for the shares, and not for the counts.", "The d shell of Sr is wide enough to take in part of the neighbours' states, so its weight at the Fermi level can be too high.", "These states are calculated without spin–orbit coupling, which would split Ir 5d.", "The remaining notes are on the crystal's structure and ground state.", "Without a U, r²SCAN can turn an insulating oxide or halide with moments into a metal.", "The magnetic orders were compared without spin–orbit coupling, which is strong on Ir, and can change which is lowest.", "r²SCAN can give a metal moments that are too large, or that the real one lacks, and can choose the wrong order."], "structure": {"cell": {"a": 3.231, "b": 10.178, "c": 7.474}, "sites": [["Sr", "4c", 0, 0.2482, 0.25], ["Ir", "4a", 0, 0, 0], ["O", "4c", 0, 0.934, 0.25], ["O", "8f", 0, 0.3805, 0.5453]], "relaxed_in": "r²SCAN", "starting_structure": "a calculated one from the Open Quantum Materials Database"}, "values": {"filled_shells": {"Ir 5d": {"electrons_per_atom": 6.8, "centre_eV": -3.6, "lower_mark_eV": -7.0, "upper_mark_eV": -0.6}, "O 2p": {"electrons_per_atom": 5.0, "centre_eV": -4.34, "lower_mark_eV": -6.9, "upper_mark_eV": -1.7}}, "states_at_the_fermi_level_per_eV_per_atom": 0.27, "mean_states_per_eV_per_atom_in_ranges_from_the_fermi_level": {"−1.5 to 0 eV": 0.53, "−0.3 to 0 eV": 0.34, "0 to 0.3 eV": 0.25, "0 to 1.5 eV": 0.13}, "shares_at_the_fermi_level_percent": {"Ir 5d": 58, "O 2p": 38, "Sr 4d": 1, "the rest": 3}, "states_at_the_fermi_level_per_eV_per_atom_of_its_element": {"Sr 4d": 0.015, "Ir 5d": 0.8, "O 2p": 0.17}}, "ground_state": {"method": "r²SCAN", "program": "our DFT code", "energy_above_hull_meV_per_atom": 0, "magnetic_order": "antiferromagnetic"}, "notes_on_the_results": {"notes": ["Within 1.5 eV of the Fermi level the density of states, per eV and atom and averaged over about 0.1 eV, is highest (0.73) at −1.05 eV. It stays above half of that from −1.78 to −0.18 eV, which reaches beyond those 1.5 eV. Within 1.5 eV of the Fermi level it is lowest (0.000) at +1.45 eV.", "The remaining notes are on the crystal's structure and ground state.", "Spin–orbit coupling takes the ground state's density of states at the Fermi level from 0.27 to 0.38 per eV per atom."]}, "run_times": {"this_property": ["Our DFT code, r²SCAN single point with density of states, 2 runs (20 atoms, 432 k-points, 2,205-point k-mesh for the density of states, spin-polarised): 2.6 to 2.9 min each on 16 vCPUs (AMD EPYC).", "Of these, the runs added for the analysis of the shells (methods run: r²SCAN) used 42 vCPU-minutes.", "Of these, the runs added for the analysis of the Fermi level (methods run: r²SCAN) used 46 vCPU-minutes.", "A calculation may also rest on runs that weren't added for it."]}}